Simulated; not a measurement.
{"formula": "Ta2Pt", "space_group": "Fmmm", "property": "relaxed structure and formation energy", "method": {"name": "r²SCAN", "program": "dft", "known_error": "On alloys and other crystals with few anions or none in our tests, it missed measured formation enthalpies by 0.05 eV per atom and volumes by 1.5% on average. Its competing phases and elements may have used any of our builds. Put on one zero, their energies agreed within 0.13 meV per atom in nine of ten, but about one magnetic run in fifty ended in another state."}, "notes": ["A learned potential took the relaxation's first steps, and DFT finished it. No distortion of lower symmetry was looked for, except any that an order of spins or orbitals brings, so the crystal may be unstable against one.", "The values with spin–orbit coupling rest on a further run, with no atom moved. All the others leave it out.", "The hull is built from a list of measured and predicted phases of these elements, in the same method. Most of those were relaxed by a learned potential and then loosely by DFT, which in a few left the potential's cell as it was.", "In our tests the cohesive energies of 22 transition metals missed by 0.4 eV per atom on average, and a compound carries its elements' errors in proportion.", "The states at the Fermi level are averaged over about 0.1 eV.", "The formation energy is relative to bcc Ta and fcc Pt."], "values": {"formation_energy_eV_per_atom": -0.467, "energy_above_hull_meV_per_atom": 70, "cohesive_energy_eV_per_atom": 7.66, "band_gap_eV": 0.0, "states_at_fermi_level_per_eV_per_atom": 0.87, "unenhanced_sommerfeld_coefficient_mJ_per_K2_per_mol_of_atoms": 2.06, "density_g_per_cm3": 18.28, "volume_Å3_per_atom": 16.86, "magnetic_order": "none", "formation_energy_with_spin_orbit_eV_per_atom": -0.465, "band_gap_with_spin_orbit_eV": 0.0, "states_at_fermi_level_with_spin_orbit_per_eV_per_atom": 0.88, "dimensions_of_bonding": 3, "is_polar": false, "nearest_neighbours_Å": {"Ta–Pt": 2.81}, "neighbours": {"Ta": "4 Pt (2 at 2.81 and 2 at 2.93 Å) and 8 Ta (4 at 2.82, 2 at 2.95 and 2 at 3.07 Å) [cuboctahedron]", "Pt": "8 Ta (4 at 2.81 and 4 at 2.93 Å) and 4 Pt at 2.82 Å [cuboctahedron]"}, "lowest_mixture_of_other_formulas": [{"formula": "Ta3Pt", "space_group": "Pm-3n", "share_of_atoms": 0.667, "formation_energy_eV_per_atom": -0.46, "structure_is_by_analogy": true}, {"formula": "TaPt", "space_group": "P4/mmm", "share_of_atoms": 0.333, "formation_energy_eV_per_atom": -0.69, "structure_is_by_analogy": true}], "energy_above_that_mixture_meV_per_atom": 70}, "structure": {"cell": {"a": 3.818, "b": 4.16, "c": 12.739}, "sites": [["Ta", "8i", 0, 0, 0.3384], ["Pt", "4a", 0, 0, 0]], "relaxed_in": "r²SCAN", "before_relaxation": {"source": "a guess, made by putting other elements into a structure that a learned potential had relaxed, and scaling its cell", "space_group": "Fmmm", "cell": {"a": 3.536, "b": 4.393, "c": 13.082}, "sites": [["Ta", "8i", 0, 0, 0.3354], ["Pt", "4a", 0, 0, 0]]}}, "notes_on_the_results": {"notes": ["Another structure of this formula, one built by analogy with a form of Nb₂Pt, in space group P4_2/mnm, lies 65 meV per atom below the crystal. That structure has a formation energy of −0.532 eV per atom and 16.9 Å³ per atom, and is listed with 30 atoms in its primitive cell. On its own mesh of k-points, that structure's gap is zero in r²SCAN.", "No lower state came from starting with parallel or opposed spins."]}, "run_times": {"relaxation_and_ground_state": ["The learned potential PET-MAD, first guess at the structure, which DFT may not use (3 atoms): 12 s on 4 vCPUs (Intel Xeon).", "r²SCAN single point, 18 runs: from 4 s (3 atoms, 648 k-points, light settings) to 12 s (6 atoms, 392 k-points, spin-polarised, light settings) on 4 vCPUs (AMD EPYC), summing to 2.4 min.", "r²SCAN relaxation (3 atoms, 768 k-points, 7 steps): 9 s on 4 vCPUs (AMD EPYC).", "r²SCAN relaxation (3 atoms, 4,608 k-points, 7 steps): 15 s on 16 vCPUs (AMD EPYC).", "r²SCAN single point with band energies (3 atoms, 800 k-points, bands at 711 k-points): 12 s on 4 vCPUs (AMD EPYC).", "r²SCAN single point with density of states (3 atoms, 3,087 k-points): 15 s on 4 vCPUs (AMD EPYC).", "r²SCAN+SOC single point with density of states (3 atoms, 3,087 k-points): 20 s on 16 vCPUs (AMD EPYC).", "Together these used 22 vCPU-minutes."]}}